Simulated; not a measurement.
{"material": "amorphous Y₀.₇Hf₀.₃O₁.₂N₀.₃ on GaN", "family": "amorphous insulators on GaN and silicon carbide", "design": {"channel": "GaN", "host": "Y", "guest": "Hf", "share": 0.3, "nitrogen": 0.2}, "what": "band alignment of amorphous Y₀.₇Hf₀.₃O₁.₂N₀.₃ on GaN(0001)", "method": "The line-up is the mean of 10 stacks in r²SCAN, and the insulator's edges are the median of 6 vibrating cells in dielectric-dependent PBE0. All were quenched with the learned potential PET-MAD. The channel's edges are HSE06's, with spin–orbit coupling. The code is our DFT code, but for the channel's lattice and spin–orbit shift and the permittivity, which are VASP's. The interfaces are abrupt, with no interlayer. A stack has a gap if r²SCAN gives it over 0.3 eV at its one k-point. The others are averaged in, and the barriers are unsound if they are the majority. The optical permittivity is from r²SCAN in VASP.", "check_against_measurements": {"summary": "Barriers for holes were compared with 18 photoemission values from three groups, mostly of simple oxides on GaN. A change of insulator within one group's values was 0.63 eV off, against 1.03 eV for predicting no change, but among the metal oxides alone it was hardly better than predicting no change. Barriers for electrons failed the same check (1.6 eV off, no better than no change), and oxynitrides, the interface's own dipole and the other properties are unchecked.", "properties": {"barrier for holes": {"bar": "missed, with an error in a change of 0.63 eV, where 0.5 was allowed and predicting no change gives 1.03", "least_change_taken_as_resolved": "0.65 eV"}}, "failed": {"barrier for electrons": "an error in a change of 1.63 eV, against a bar of 0.50 and 1.60 for predicting no change"}}, "known_limit": "Against 12 measured cases on GaN and SiC, ten of this method's conduction edges were within about 0.8 eV, as often high as low. MgO's was about 3 eV too low, and that of an oxide of Al and Ti 1.5 eV too high. So a change in the barrier for electrons between insulators was no better than predicting none.", "caveats": ["By our own rule, a cell is partly crystallised if its cations' strongest Bragg peak is over half a perfect crystal's. Glassy ones have 0.15 to 0.4 of it, and some lie between.", "The hybrid's gaps of these glasses can miss those of real films by about 2 eV either way. Silica's is 9.9 eV against a measured 8.9 (Afanas'ev and Stesmans, 2000), and MgO's barriers on GaN are 2.3 eV for holes and 0.1 for electrons, against a measured 1.2 and 2.8 (Supardan and colleagues, 2019)."], "percent_of_stacks_with_a_gap": 100.0, "channel_gap_ev": 3.154, "values": {"electron_barrier_ev": 1.278, "hole_barrier_ev": 0.003, "insulator_gap_ev": 4.435, "density_g_cm3": 6.178, "optical_permittivity": 4.308}, "standard_errors_of_sampling": {"electron_barrier_ev": 0.107, "hole_barrier_ev": 0.094, "insulator_gap_ev": 0.057, "density_g_cm3": 0.048, "optical_permittivity": 0.032}, "partly_crystallised_but_counted_with_the_rest": {"stacks": "1 of 10", "cells_of_the_glass": "0 of 6"}, "definitions": "The barrier for holes is the channel's valence edge less the insulator's, and that for electrons is the insulator's conduction edge less the channel's. By our own rule, the glass's valence edge passes over one filled level for every 20 anions, which in oxides usually puts it 0.2 to 0.7 eV under the highest, and with nitrogen can put it further. Its conduction edge passes over up to as many empty levels that are spread over fewer than ten atoms.", "run_times": ["r²SCAN and HSE06 on the channel's crystal in our DFT code (4 atoms): 11 s on 16 vCPUs (Intel Xeon).", "melt, quench and vibrations of the glass with PET-MAD, 6 runs (100 atoms): 1,545 to 2,049 s each on 4 vCPUs (AMD EPYC).", "r²SCAN relaxation of the glass in our DFT code, 6 runs (100 atoms): 131 to 316 s each on 16 vCPUs (AMD EPYC, Intel Xeon).", "levels of the glass in our DFT code, once with HSE06 and twice with dielectric-dependent PBE0, 6 runs (100 atoms): 417 to 570 s each on 16 vCPUs (Intel Xeon).", "melt and quench of the insulator on the channel with PET-MAD, 10 runs (284 atoms): 1,032 to 2,130 s each on 16 vCPUs (AMD EPYC, Intel Xeon).", "r²SCAN relaxation of the stack in our DFT code, 10 runs (374 atoms): 495 to 1,016 s each on 16 vCPUs (AMD EPYC, Intel Xeon)."]}